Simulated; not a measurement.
{"formula": "BiScO3", "space_group": "Pnma", "property": "refractive index and optical absorption", "method": {"name": "r²SCAN by independent particles, moved to HSE06's gap, without excitons, local fields, phonons or spin–orbit coupling", "program": "dft", "known_error": "In our tests on 54 crystals with direct gaps over 1.2 eV, it missed the refractive index measured below the gap by 3% on average, while Abbe numbers were about a quarter too high, and absorption near the edge was often only half the measured."}, "notes": ["If p, d or f levels of Bi form a band edge, spin–orbit coupling mixes them, which can shrink the spread between polarisations.", "The onsets share the error of HSE06's gap. In our tests on 56 compounds of Tl, Pb or Bi, HSE06 without spin–orbit coupling missed the measured gap by 0.5 eV on average, and was usually too wide.", "The remaining notes are on the crystal's structure and ground state.", "With spin–orbit coupling a gap in r²SCAN is usually too narrow, so it needn't be nearer the real one than the gap without."], "caution": "Some of these results are doubtful; see the notes after them.", "values": {"refractive_index_at_long_wavelengths": 2.26, "electronic_permittivity": 5.1, "refractive_index_at_589_nm": 2.33, "refractive_index_at_589_nm_by_polarisation": {"along a": 2.37, "along b": 2.34, "along c": 2.3}, "birefringence_at_long_wavelengths": 0.059, "birefringence_at_589_nm": 0.07, "abbe_number": 23, "onset_of_direct_absorption_at_1_per_μm_eV": 4.09, "onset_above_band_gap_eV": 0.2, "onset_of_direct_absorption_at_10_per_μm_eV": 4.66, "direct_absorption_at_589_nm_per_μm": 0, "efficiency_of_an_ideal_solar_cell_0.5_μm_thick_by_direct_absorption_percent": 0.0}, "structure": {"cell": {"a": 11.66, "b": 16.195, "c": 5.834}, "sites": [["Bi", "4c", 0.111, 0.25, 0.1883], ["Bi", "4c", 0.3792, 0.25, 0.8206], ["Bi", "8d", 0.1349, 0.0007, 0.321], ["Sc", "8d", 0.1212, 0.1251, 0.7542], ["Sc", "8d", 0.1285, 0.6247, 0.7509], ["O", "4c", 0.1626, 0.25, 0.8207], ["O", "4c", 0.3255, 0.25, 0.1829], ["O", "8d", 0.0092, 0.1482, 0.0369], ["O", "8d", 0.015, 0.6543, 0.4661], ["O", "8d", 0.0815, 0.5007, 0.6852], ["O", "8d", 0.233, 0.1043, 0.4671], ["O", "8d", 0.2551, 0.0927, 0.9731]], "relaxed_in": "r²SCAN", "starting_structure": "a measured one from the Crystallography Open Database"}, "ground_state": {"method": "r²SCAN", "program": "dft", "energy_above_hull_meV_per_atom": 25, "magnetic_order": "none"}, "notes_on_the_results": {"notes": ["Every transition is moved up by 0.69 eV, which makes the least direct gap 4.06 eV, as in HSE06. The band gap in HSE06 is 3.89 eV, and without phonons nothing is absorbed between the two.", "The transition across r²SCAN's least direct gap, at Γ, is allowed: its Kane energy 2|p|²/m is 2.13 eV, as a mean over polarisations (0.00 along a, 6.4 along b and 0.00 along c). That is summed over the 2 transitions within about 0.03 eV of the lowest.", "Some polarisation reaches 1 per μm at 4.07 eV, and at 4.44 eV all of them do, a spread of 0.37 eV. By axis, it is first reached at 4.41 eV along a, 4.07 eV along b and 4.44 eV along c.", "Up to 11 eV, the mean ε₂, smoothed, has a peak of 10 at 7.1 eV.", "Spin–orbit coupling, which is left out, narrows the least direct gap by 0.29 eV, and may move the onsets by as much.", "The remaining notes are on the crystal's structure and ground state.", "The ground state's band edges weren't searched for again with spin–orbit coupling, so its gap with that may be too wide.", "Without spin–orbit coupling, a wide gap in r²SCAN of an oxide of Bi is typically within about 10% of the measured edge of absorption."]}, "run_times": {"this_property": ["HSE06 single point with band energies (80 atoms, 4 k-points, bands at 6 k-points): 92 s on 32 vCPUs (AMD EPYC).", "r²SCAN single point with independent-particle optics, 2 runs (80 atoms, 16 k-points): 67 s (1 k-point for the optics, 203 empty bands) and 47 min (315 empty bands) on 16 vCPUs (AMD EPYC).", "Together these used 14 vCPU-hours."]}}